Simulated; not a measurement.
{"material": "monolayer phosphorene on Sn(100)", "family": "contacts to monolayer semiconductors", "design": {"channel": "phosphorene", "contact": "Sn", "face": null}, "system": "monolayer phosphorene on Sn(100)", "channel": "phosphorene", "contact": "Sn", "contact_structure": "white tin", "contact_face": "(100)", "method": "One unstrained sheet on a slab of the contact, relaxed in r²SCAN+rVV10 by our DFT code, with 0.1 eV of Gaussian smearing, from a structure that the learned potential PET-MAD had chosen and relaxed. The free sheet's HSE06 band edges, with spin–orbit shifts from r²SCAN in VASP, are placed by the electrostatic potential at the sheet's innermost atoms. The values are the cells' weighted mean.", "check_against_measurements": {"summary": "Against published spectra of 18 monolayers on clean conductors (such as those of Bruix et al.), hole barriers were 0.20 eV off (root mean square, and 0.64 at worst), and the change from one channel to another 0.13 eV off, while three monolayer transistors' electron barriers (Xing et al. and Liu et al.) were 0.16 to 0.63 eV under the calculated ones. The change from one contact to another is much less sure: in those spectra it was 0.23 eV off, no better than predicting no change (0.20), and in devices, mostly of thicker flakes that were calculated as one sheet, it was 0.34 eV off against 0.42, a gain that rests on one laboratory's series, with only 5 of 14 large calculated changes measured at half their size or more. One more measured contact gave no result, as its relaxation didn't settle. A later comparison, with one spectrum each of MoSSe, WSSe, PtTe₂, phosphorene, arsenene and PbI₂ (such as that of Sakano et al.), was worse: their hole barriers were 0.38 eV off (0.73 for phosphorene), and a change of channel 0.41 eV, against 0.73 for predicting none. Beyond those, only the dichalcogenides of Mo and W, PtSe₂, InSe and GaSe were compared. The other properties, the metallic compounds and most of the other contacts weren't.", "properties": {"electron barrier": {"bar": "missed, with an error of 0.23 eV in a change of contact in spectra, against 0.20 for predicting no change, though it met the bar in devices and, over all the spectra, for a change of channel", "least_change_taken_as_resolved": "0.45 eV"}, "hole barrier": {"bar": "missed, with an error of 0.23 eV in a change of contact in spectra, against 0.20 for predicting no change, though it met the bar in devices and, over all the spectra, for a change of channel", "least_change_taken_as_resolved": "0.45 eV"}}, "failed": {"a barrier's change between two contacts, against spectra": "an error in a change of 0.23 eV, against a bar of 0.40 and 0.20 for predicting no change, though it beat that against devices"}}, "limits": "This is an ideal, clean and static contact to an undoped sheet, unlike a metal that is evaporated straight onto one. The free sheet's edges are moved rigidly, which leaves out the contact's screening of the gap and the mixing of their states. Barriers read from transistors can be far lower. Only pure Fe, Co and Ni have spin, and no charge density wave is looked for, though a contact's free top layer can relax into one. The sheet can shift one thin slab's work function by up to about 0.3 eV.", "definitions": "The electron barrier is the sheet's conduction edge less the Fermi level, and the hole barrier the Fermi level less its valence edge. The spacing is between the two facing planes of atoms. The work of separation parts the two without letting either relax.", "free_sheet": {"structure": "black phosphorus", "lattice_A": [3.287, 4.587], "ionisation_energy_eV": 5.432, "electron_affinity_eV": 3.915}, "values": {"electron_barrier_eV": 0.499, "hole_barrier_eV": 1.018, "work_function_of_slab_underside_eV": 4.192, "vacuum_level_change_on_adding_sheet_eV": 0.335, "rigid_work_of_separation_J_per_m2": 0.473, "spacing_between_outer_planes_A": 3.252}, "cells": [{"contact_thickness": "4 planes", "contact_strains": [0.0133, -0.0366], "area_A2": 90.45, "weight": 0.5, "values": {"electron_barrier_eV": 0.473, "hole_barrier_eV": 1.045, "work_function_of_slab_underside_eV": 4.152, "vacuum_level_change_on_adding_sheet_eV": 0.332, "rigid_work_of_separation_J_per_m2": 0.462, "spacing_between_outer_planes_A": 3.272}, "largest_force_eV_per_A": 0.026, "structure_from_learned_potential": {"cell_A": [[3.287, 4.587, 0.0], [-13.147, 9.173, 0.0], [0.0, 0.0, 28.046]], "symbols": ["P", "P", "P", "P", "P", "P", "P", "P", "P", "P", "P", "P", "P", "P", "P", "P", "P", "P", "P", "P", "P", "P", "P", "P", "Sn", "Sn", "Sn", "Sn", "Sn", "Sn", "Sn", "Sn", "Sn", "Sn", "Sn", "Sn", "Sn", "Sn", "Sn", "Sn", "Sn", "Sn", "Sn", "Sn", "Sn", "Sn", "Sn", "Sn", "Sn", "Sn", "Sn", "Sn", "Sn", "Sn", "Sn", "Sn", "Sn", "Sn", "Sn", "Sn", "Sn", "Sn", "Sn", "Sn"], "positions_A": [[-9.692, 14.564, 20.973], [-8.052, 16.017, 21.027], [-8.061, 16.812, 18.921], [-9.683, 18.317, 18.924], [-6.396, 9.992, 21.032], [-4.752, 11.456, 21.034], [-4.754, 12.28, 18.932], [-6.395, 13.758, 18.941], [-6.404, 14.56, 21.046], [-4.767, 16.024, 20.996], [-4.734, 16.834, 18.866], [-6.415, 18.296, 18.85], [-3.11, 9.991, 21.018], [-1.466, 11.446, 20.963], [-1.485, 12.309, 18.867], [-3.134, 13.788, 18.92], [0.167, 5.395, 21.032], [1.813, 6.847, 21.012], [1.83, 7.65, 18.902], [0.194, 9.148, 18.851], [0.184, 10.008, 20.953], [1.829, 11.457, 20.991], [1.805, 12.275, 18.871], [0.178, 13.784, 18.896], [-0.107, 0.181, 15.857], [-2.772, 1.936, 15.737], [-5.437, 3.701, 15.761], [-8.039, 5.616, 15.758], [-10.666, 7.444, 15.797], [-10.647, 10.942, 15.773], [-0.179, 3.559, 15.748], [-2.844, 5.299, 15.86], [-5.409, 7.206, 15.822], [-8.05, 9.064, 15.758], [0.33, 3.21, 12.828], [-2.299, 5.044, 12.828], [-4.929, 6.879, 12.828], [-7.558, 8.714, 12.828], [-10.187, 10.548, 12.828], [2.63, 5.044, 12.827], [0.001, 6.879, 12.827], [-2.628, 8.713, 12.827], [-5.258, 10.548, 12.827], [-7.887, 12.382, 12.827], [-2.627, 1.833, 9.905], [-5.256, 3.668, 9.905], [-7.885, 5.502, 9.905], [-10.515, 7.337, 9.905], [-13.144, 9.172, 9.905], [-0.326, 3.667, 9.904], [-2.956, 5.502, 9.904], [-5.585, 7.337, 9.904], [-8.214, 9.171, 9.904], [-10.844, 11.006, 9.904], [-2.297, 5.043, 7.001], [-4.926, 6.878, 7.001], [-7.555, 8.712, 7.001], [-10.185, 10.547, 7.001], [0.333, 3.208, 7.001], [-3.283, 2.291, 7.0], [-5.912, 4.125, 7.0], [-8.542, 5.96, 7.0], [-11.171, 7.795, 7.0], [-0.654, 0.456, 7.0]]}, "structure_after_dft": {"cell_A": [[3.287, 4.587, 0.0], [-13.147, 9.173, 0.0], [0.0, 0.0, 28.046]], "symbols": ["P", "P", "P", "P", "P", "P", "P", "P", "P", "P", "P", "P", "P", "P", "P", "P", "P", "P", "P", "P", "P", "P", "P", "P", "Sn", "Sn", "Sn", "Sn", "Sn", "Sn", "Sn", "Sn", "Sn", "Sn", "Sn", "Sn", "Sn", "Sn", "Sn", "Sn", "Sn", "Sn", "Sn", "Sn", "Sn", "Sn", "Sn", "Sn", "Sn", "Sn", "Sn", "Sn", "Sn", "Sn", "Sn", "Sn", "Sn", "Sn", "Sn", "Sn", "Sn", "Sn", "Sn", "Sn"], "positions_A": [[-9.691, 14.575, 21.079], [-8.048, 16.042, 21.091], [-8.058, 16.846, 18.982], [-9.692, 18.337, 18.992], [-6.4, 9.991, 21.092], [-4.757, 11.462, 21.102], [-4.755, 12.281, 18.985], [-6.392, 13.767, 18.981], [-6.402, 14.572, 21.092], [-4.76, 16.041, 21.077], [-4.747, 16.865, 18.952], [-6.416, 18.333, 18.953], [-3.117, 9.991, 21.101], [-1.475, 11.46, 21.081], [-1.475, 12.286, 18.969], [-3.121, 13.77, 18.977], [0.167, 5.402, 21.11], [1.812, 6.868, 21.103], [1.816, 7.68, 18.99], [0.178, 9.171, 18.977], [0.174, 10.001, 21.083], [1.819, 11.465, 21.1], [1.812, 12.282, 18.978], [0.174, 13.769, 18.98], [-0.124, 0.135, 15.718], [-2.772, 1.926, 15.676], [-5.408, 3.742, 15.714], [-8.035, 5.607, 15.697], [-10.655, 7.434, 15.71], [-10.676, 10.914, 15.7], [-0.182, 3.551, 15.697], [-2.82, 5.367, 15.712], [-5.43, 7.208, 15.703], [-8.065, 9.069, 15.715], [0.33, 3.21, 12.786], [-2.299, 5.044, 12.786], [-4.929, 6.879, 12.786], [-7.558, 8.714, 12.786], [-10.187, 10.548, 12.786], [2.63, 5.044, 12.786], [0.001, 6.879, 12.786], [-2.628, 8.713, 12.786], [-5.258, 10.548, 12.786], [-7.887, 12.382, 12.786], [-2.627, 1.833, 9.849], [-5.256, 3.668, 9.849], [-7.885, 5.502, 9.849], [-10.515, 7.337, 9.849], [-13.144, 9.172, 9.849], [-0.326, 3.667, 9.848], [-2.956, 5.502, 9.848], [-5.585, 7.337, 9.848], [-8.214, 9.171, 9.848], [-10.844, 11.006, 9.848], [-2.297, 5.043, 6.975], [-4.926, 6.878, 6.975], [-7.555, 8.712, 6.975], [-10.185, 10.547, 6.975], [0.333, 3.208, 6.975], [-3.283, 2.291, 6.974], [-5.912, 4.125, 6.974], [-8.542, 5.96, 6.974], [-11.171, 7.795, 6.974], [-0.654, 0.456, 6.974]]}}, {"contact_thickness": "5 planes", "contact_strains": [0.0133, -0.0366], "area_A2": 90.45, "weight": 0.5, "values": {"electron_barrier_eV": 0.526, "hole_barrier_eV": 0.991, "work_function_of_slab_underside_eV": 4.232, "vacuum_level_change_on_adding_sheet_eV": 0.339, "rigid_work_of_separation_J_per_m2": 0.484, "spacing_between_outer_planes_A": 3.232}, "largest_force_eV_per_A": 0.017, "structure_from_learned_potential": {"cell_A": [[3.287, 4.587, 0.0], [-13.147, 9.173, 0.0], [0.0, 0.0, 30.988]], "symbols": ["P", "P", "P", "P", "P", "P", "P", "P", "P", "P", "P", "P", "P", "P", "P", "P", "P", "P", "P", "P", "P", "P", "P", "P", "Sn", "Sn", "Sn", "Sn", "Sn", "Sn", "Sn", "Sn", "Sn", "Sn", "Sn", "Sn", "Sn", "Sn", "Sn", "Sn", "Sn", "Sn", "Sn", "Sn", "Sn", "Sn", "Sn", "Sn", "Sn", "Sn", "Sn", "Sn", "Sn", "Sn", "Sn", "Sn", "Sn", "Sn", "Sn", "Sn", "Sn", "Sn", "Sn", "Sn", "Sn", "Sn", "Sn", "Sn", "Sn", "Sn", "Sn", "Sn", "Sn", "Sn"], "positions_A": [[-9.692, 14.568, 23.917], [-8.052, 16.022, 23.97], [-8.059, 16.818, 21.864], [-9.683, 18.321, 21.864], [-6.396, 9.997, 23.975], [-4.751, 11.46, 23.976], [-4.753, 12.284, 21.874], [-6.395, 13.762, 21.884], [-6.404, 14.564, 23.988], [-4.766, 16.029, 23.94], [-4.735, 16.839, 21.81], [-6.414, 18.302, 21.795], [-3.109, 9.995, 23.961], [-1.465, 11.451, 23.907], [-1.484, 12.312, 21.811], [-3.133, 13.792, 21.863], [0.167, 5.399, 23.971], [1.813, 6.852, 23.953], [1.83, 7.655, 21.843], [0.194, 9.152, 21.794], [0.183, 10.011, 23.896], [1.829, 11.461, 23.932], [1.805, 12.279, 21.814], [0.178, 13.787, 21.84], [-0.112, 0.18, 18.787], [-2.778, 1.938, 18.676], [-5.441, 3.707, 18.7], [-8.045, 5.617, 18.698], [-10.668, 7.447, 18.732], [-10.649, 10.941, 18.715], [-0.182, 3.559, 18.684], [-2.845, 5.304, 18.795], [-5.414, 7.205, 18.755], [-8.05, 9.066, 18.694], [0.33, 3.21, 15.767], [-2.299, 5.044, 15.767], [-4.929, 6.879, 15.767], [-7.558, 8.714, 15.767], [-10.187, 10.548, 15.767], [2.63, 5.044, 15.766], [0.001, 6.879, 15.766], [-2.628, 8.713, 15.766], [-5.258, 10.548, 15.766], [-7.887, 12.382, 15.766], [-2.627, 1.833, 12.843], [-5.256, 3.668, 12.843], [-7.885, 5.502, 12.843], [-10.515, 7.337, 12.843], [-13.144, 9.172, 12.843], [-0.326, 3.667, 12.842], [-2.956, 5.502, 12.842], [-5.585, 7.337, 12.842], [-8.214, 9.171, 12.842], [-10.844, 11.006, 12.842], [-2.297, 5.043, 9.903], [-4.926, 6.878, 9.903], [-7.555, 8.712, 9.903], [-10.185, 10.547, 9.903], [0.333, 3.208, 9.903], [-3.283, 2.291, 9.902], [-5.912, 4.125, 9.902], [-8.542, 5.96, 9.902], [-11.171, 7.795, 9.902], [-0.654, 0.456, 9.902], [-5.253, 3.666, 7.001], [-7.883, 5.501, 7.001], [-10.512, 7.336, 7.001], [-13.141, 9.17, 7.001], [-2.624, 1.832, 7.001], [-2.953, 5.501, 7.0], [-5.582, 7.335, 7.0], [-8.212, 9.17, 7.0], [-10.841, 11.004, 7.0], [-0.324, 3.666, 7.0]]}, "structure_after_dft": {"cell_A": [[3.287, 4.587, 0.0], [-13.147, 9.173, 0.0], [0.0, 0.0, 30.988]], "symbols": ["P", "P", "P", "P", "P", "P", "P", "P", "P", "P", "P", "P", "P", "P", "P", "P", "P", "P", "P", "P", "P", "P", "P", "P", "Sn", "Sn", "Sn", "Sn", "Sn", "Sn", "Sn", "Sn", "Sn", "Sn", "Sn", "Sn", "Sn", "Sn", "Sn", "Sn", "Sn", "Sn", "Sn", "Sn", "Sn", "Sn", "Sn", "Sn", "Sn", "Sn", "Sn", "Sn", "Sn", "Sn", "Sn", "Sn", "Sn", "Sn", "Sn", "Sn", "Sn", "Sn", "Sn", "Sn", "Sn", "Sn", "Sn", "Sn", "Sn", "Sn", "Sn", "Sn", "Sn", "Sn"], "positions_A": [[-9.696, 14.579, 23.979], [-8.054, 16.045, 24.002], [-8.06, 16.836, 21.883], [-9.69, 18.338, 21.886], [-6.403, 9.994, 24.026], [-4.757, 11.462, 24.037], [-4.755, 12.278, 21.919], [-6.391, 13.768, 21.904], [-6.406, 14.575, 24.017], [-4.764, 16.044, 24.002], [-4.741, 16.855, 21.866], [-6.413, 18.324, 21.848], [-3.116, 9.988, 24.024], [-1.473, 11.454, 24.001], [-1.483, 12.292, 21.885], [-3.127, 13.778, 21.907], [0.166, 5.402, 24.009], [1.808, 6.87, 23.998], [1.813, 7.68, 21.878], [0.175, 9.18, 21.87], [0.177, 10.0, 23.99], [1.82, 11.465, 24.002], [1.806, 12.288, 21.874], [0.167, 13.779, 21.894], [-0.097, 0.141, 18.686], [-2.752, 1.923, 18.611], [-5.395, 3.713, 18.655], [-8.013, 5.601, 18.641], [-10.64, 7.434, 18.659], [-10.682, 10.937, 18.65], [-0.201, 3.57, 18.634], [-2.847, 5.359, 18.664], [-5.436, 7.228, 18.675], [-8.074, 9.08, 18.649], [0.33, 3.21, 15.718], [-2.299, 5.044, 15.718], [-4.929, 6.879, 15.718], [-7.558, 8.714, 15.718], [-10.187, 10.548, 15.718], [2.63, 5.044, 15.717], [0.001, 6.879, 15.717], [-2.628, 8.713, 15.717], [-5.258, 10.548, 15.717], [-7.887, 12.382, 15.717], [-2.627, 1.833, 12.816], [-5.256, 3.668, 12.816], [-7.885, 5.502, 12.816], [-10.515, 7.337, 12.816], [-13.144, 9.172, 12.816], [-0.326, 3.667, 12.815], [-2.956, 5.502, 12.815], [-5.585, 7.337, 12.815], [-8.214, 9.171, 12.815], [-10.844, 11.006, 12.815], [-2.297, 5.043, 9.904], [-4.926, 6.878, 9.904], [-7.555, 8.712, 9.904], [-10.185, 10.547, 9.904], [0.333, 3.208, 9.904], [-3.283, 2.291, 9.903], [-5.912, 4.125, 9.903], [-8.542, 5.96, 9.903], [-11.171, 7.795, 9.903], [-0.654, 0.456, 9.903], [-5.253, 3.666, 7.02], [-7.883, 5.501, 7.02], [-10.512, 7.336, 7.02], [-13.141, 9.17, 7.02], [-2.624, 1.832, 7.02], [-2.953, 5.501, 7.02], [-5.582, 7.335, 7.02], [-8.212, 9.17, 7.02], [-10.841, 11.004, 7.02], [-0.324, 3.666, 7.02]]}}], "run_times": ["starting structure from the learned potential PET-MAD, 2 runs (64 to 74 atoms): 25 to 29 s each on 16 vCPUs (AMD EPYC).", "r²SCAN+rVV10 relaxation in our DFT code, 2 runs (64 to 74 atoms): 481 to 728 s each on 16 vCPUs (AMD EPYC, Intel Xeon).", "r²SCAN+rVV10 single point in our DFT code (64 atoms): 188 s on 16 vCPUs (AMD EPYC).", "r²SCAN+rVV10 single points on the whole and its two parts in our DFT code, 2 runs (64 to 74 atoms): 160 to 368 s each on 16 vCPUs (AMD EPYC, Intel Xeon).", "r²SCAN+rVV10 single point in our DFT code (74 atoms): 111 s on 60 vCPUs (AMD EPYC)."]}